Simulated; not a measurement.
{"material": "amorphous GeMgO₃ on GaN", "family": "amorphous insulators on GaN and silicon carbide", "design": {"channel": "GaN", "host": "Ge", "guest": "Mg", "share": 0.5, "nitrogen": 0}, "what": "one periodic stack of amorphous GeMgO₃ and GaN(0001), with two interfaces", "formula": "Ga120Mg25Ge25H18N120O84", "method": "Quenched from the melt with the learned potential PET-MAD, and partly relaxed in r²SCAN with the channel's inner planes held. The barriers use this stack's line-up, HSE06 edges for the channel, and dielectric-dependent PBE0 edges for the vibrating glass. The channel is two mirrored halves, whose backs are capped with hydrogen and face each other across a gap.", "check_against_measurements": {"summary": "Barriers for holes were compared with 18 photoemission values from three groups, mostly of simple oxides on GaN. A change of insulator within one group's values was 0.63 eV off, against 1.03 eV for predicting no change, but among the metal oxides alone it was hardly better than predicting no change. Barriers for electrons failed the same check (1.6 eV off, no better than no change), and oxynitrides, the interface's own dipole and the other properties are unchecked.", "properties": {"barrier for holes": {"bar": "missed, with an error in a change of 0.63 eV, where 0.5 was allowed and predicting no change gives 1.03", "least_change_taken_as_resolved": "0.65 eV"}}, "failed": {"barrier for electrons": "an error in a change of 1.63 eV, against a bar of 0.50 and 1.60 for predicting no change"}}, "known_limit": "Against 12 measured cases on GaN and SiC, ten of this method's conduction edges were within about 0.8 eV, as often high as low. MgO's was about 3 eV too low, and that of an oxide of Al and Ti 1.5 eV too high. So a change in the barrier for electrons between insulators was no better than predicting none.", "caveats": ["By our own rule, a cell is partly crystallised if its cations' strongest Bragg peak is over half a perfect crystal's. Glassy ones have 0.15 to 0.4 of it, and some lie between.", "The hybrid's gaps of these glasses can miss those of real films by about 2 eV either way. Silica's is 9.9 eV against a measured 8.9 (Afanas'ev and Stesmans, 2000), and MgO's barriers on GaN are 2.3 eV for holes and 0.1 for electrons, against a measured 1.2 and 2.8 (Supardan and colleagues, 2019)."], "against_photoemission": "This very pair wasn't compared. In the check's MgO on GaN, the insulator's conduction edge over the channel's valence edge is 2.91 eV below one group's measured value, and the barrier for holes is 1.12 eV above one group's measured value. This design may miss by another amount.", "quench_ps": 14.1, "partly_crystallised": false, "strongest_bragg_peak_of_the_cations": 0.207, "barriers_ev": {"electrons": 1.545, "holes": 1.231}, "r2scan_gap_at_one_k_point_ev": 1.74, "largest_force_left_ev_angstrom": 0.088, "structure_from_learned_potential": {"lattice_angstrom": [[9.567, 5.524, 0.0], [-9.567, 5.524, 0.0], [0.0, 0.0, 47.768]], "sites_fractional": [["Ga", 0.0047, 0.5036, 0.5895], ["Ga", 0.1653, 0.8345, 0.5848], ["Ga", 0.0013, 0.0043, 0.5893], ["Ga", 0.1703, 0.3366, 0.5862], ["Ga", 0.3375, 0.6695, 0.5845], ["Ga", 0.3333, 0.1686, 0.5873], ["Ga", 0.5019, 0.4999, 0.5896], ["Ga", 0.665, 0.8352, 0.5898], ["Ga", 0.5003, 0.9985, 0.5877], ["Ga", 0.6662, 0.3355, 0.5867], ["Ga", 0.8322, 0.6677, 0.5894], ["Ga", 0.8348, 0.1701, 0.5809], ["N", 0.1669, 0.6665, 0.5731], ["N", 0.3352, 0.0021, 0.5741], ["N", 0.1666, 0.1654, 0.5738], ["N", 0.3388, 0.5031, 0.5733], ["N", 0.5026, 0.8378, 0.5729], ["N", 0.4997, 0.3348, 0.5735], ["N", 0.6669, 0.6692, 0.5751], ["N", 0.8336, 0.0017, 0.5748], ["N", 0.6667, 0.1682, 0.5737], ["N", 0.8368, 0.5009, 0.5753], ["N", 0.9973, 0.8356, 0.5743], ["N", 0.0007, 0.3376, 0.5738], ["Ga", 0.1664, 0.6662, 0.5326], ["Ga", 0.3339, 0.0007, 0.5331], ["Ga", 0.1665, 0.1655, 0.5332], ["Ga", 0.3353, 0.5005, 0.5329], ["Ga", 0.5011, 0.8343, 0.5327], ["Ga", 0.4994, 0.3342, 0.5331], ["Ga", 0.6663, 0.6666, 0.5341], ["Ga", 0.8332, 0.9979, 0.533], ["Ga", 0.6651, 0.1668, 0.5323], ["Ga", 0.8345, 0.5009, 0.5339], ["Ga", 0.9986, 0.8333, 0.5334], ["Ga", 0.0017, 0.3359, 0.5324], ["N", 0.0, 0.5, 0.5196], ["N", 0.1667, 0.8333, 0.5196], ["N", 0.0, 0.0, 0.5196], ["N", 0.1667, 0.3333, 0.5196], ["N", 0.3333, 0.6667, 0.5196], ["N", 0.3333, 0.1667, 0.5196], ["N", 0.5, 0.5, 0.5196], ["N", 0.6667, 0.8333, 0.5196], ["N", 0.5, 0.0, 0.5196], ["N", 0.6667, 0.3333, 0.5196], ["N", 0.8333, 0.6667, 0.5196], ["N", 0.8333, 0.1667, 0.5196], ["Ga", 0.0, 0.5, 0.4786], ["Ga", 0.1667, 0.8333, 0.4786], ["Ga", 0.0, 0.0, 0.4786], ["Ga", 0.1667, 0.3333, 0.4786], ["Ga", 0.3333, 0.6667, 0.4786], ["Ga", 0.3333, 0.1667, 0.4786], ["Ga", 0.5, 0.5, 0.4786], ["Ga", 0.6667, 0.8333, 0.4786], ["Ga", 0.5, 0.0, 0.4786], ["Ga", 0.6667, 0.3333, 0.4786], ["Ga", 0.8333, 0.6667, 0.4786], ["Ga", 0.8333, 0.1667, 0.4786], ["N", 0.1667, 0.6667, 0.4652], ["N", 0.3333, 1.0, 0.4652], ["N", 0.1667, 0.1667, 0.4652], ["N", 0.3333, 0.5, 0.4652], ["N", 0.5, 0.8333, 0.4652], ["N", 0.5, 0.3333, 0.4652], ["N", 0.6667, 0.6667, 0.4652], ["N", 0.8333, 1.0, 0.4652], ["N", 0.6667, 0.1667, 0.4652], ["N", 0.8333, 0.5, 0.4652], ["N", 0.0, 0.8333, 0.4652], ["N", 1.0, 0.3333, 0.4652], ["Ga", 0.1667, 0.6667, 0.4243], ["Ga", 0.3333, 1.0, 0.4243], ["Ga", 0.1667, 0.1667, 0.4243], ["Ga", 0.3333, 0.5, 0.4243], ["Ga", 0.5, 0.8333, 0.4243], ["Ga", 0.5, 0.3333, 0.4243], ["Ga", 0.6667, 0.6667, 0.4243], ["Ga", 0.8333, 1.0, 0.4243], ["Ga", 0.6667, 0.1667, 0.4243], ["Ga", 0.8333, 0.5, 0.4243], ["Ga", 0.0, 0.8333, 0.4243], ["Ga", 1.0, 0.3333, 0.4243], ["N", 0.0, 0.5, 0.4109], ["N", 0.1667, 0.8333, 0.4109], ["N", 0.0, 0.0, 0.4109], ["N", 0.1667, 0.3333, 0.4109], ["N", 0.3333, 0.6667, 0.4109], ["N", 0.3333, 0.1667, 0.4109], ["N", 0.5, 0.5, 0.4109], ["N", 0.6667, 0.8333, 0.4109], ["N", 0.5, 0.0, 0.4109], ["N", 0.6667, 0.3333, 0.4109], ["N", 0.8333, 0.6667, 0.4109], ["N", 0.8333, 0.1667, 0.4109], ["Ga", 0.0, 0.5, 0.3699], ["Ga", 0.1667, 0.8333, 0.3699], ["Ga", 0.0, 0.0, 0.3699], ["Ga", 0.1667, 0.3333, 0.3699], ["Ga", 0.3333, 0.6667, 0.3699], ["Ga", 0.3333, 0.1667, 0.3699], ["Ga", 0.5, 0.5, 0.3699], ["Ga", 0.6667, 0.8333, 0.3699], ["Ga", 0.5, 0.0, 0.3699], ["Ga", 0.6667, 0.3333, 0.3699], ["Ga", 0.8333, 0.6667, 0.3699], ["Ga", 0.8333, 0.1667, 0.3699], ["N", 0.1667, 0.6667, 0.3565], ["N", 0.3333, 1.0, 0.3565], ["N", 0.1667, 0.1667, 0.3565], ["N", 0.3333, 0.5, 0.3565], ["N", 0.5, 0.8333, 0.3565], ["N", 0.5, 0.3333, 0.3565], ["N", 0.6667, 0.6667, 0.3565], ["N", 0.8333, 1.0, 0.3565], ["N", 0.6667, 0.1667, 0.3565], ["N", 0.8333, 0.5, 0.3565], ["N", 0.0, 0.8333, 0.3565], ["N", 1.0, 0.3333, 0.3565], ["H", 0.3333, 1.0, 0.3351], ["H", 0.1667, 0.1667, 0.3351], ["H", 0.3333, 0.5, 0.3351], ["H", 0.5, 0.8333, 0.3351], ["H", 0.6667, 0.6667, 0.3351], ["H", 0.6667, 0.1667, 0.3351], ["H", 0.8333, 0.5, 0.3351], ["H", 0.0, 0.8333, 0.3351], ["H", 1.0, 0.3333, 0.3351], ["Ga", 0.0005, 0.4963, 0.9997], ["Ga", 0.169, 0.8316, 0.0002], ["Ga", 0.0058, 0.9949, 0.0029], ["Ga", 0.1762, 0.3357, 0.0], ["Ga", 0.3378, 0.6604, 0.9978], ["Ga", 0.3308, 0.1634, 0.0044], ["Ga", 0.5053, 0.5027, 0.0025], ["Ga", 0.6749, 0.8321, 0.9977], ["Ga", 0.5028, 0.9946, 0.0011], ["Ga", 0.6601, 0.3242, 0.9983], ["Ga", 0.8391, 0.6632, 1.0], ["Ga", 0.8441, 0.1678, 0.0002], ["N", 0.1702, 0.6636, 0.012], ["N", 0.3362, 0.9957, 0.015], ["N", 0.1662, 0.1668, 0.0151], ["N", 0.3391, 0.5011, 0.0146], ["N", 0.5062, 0.8286, 0.0119], ["N", 0.5008, 0.3331, 0.0139], ["N", 0.675, 0.6687, 0.0134], ["N", 0.8363, 0.9978, 0.0128], ["N", 0.6725, 0.1641, 0.0123], ["N", 0.8293, 0.4913, 0.0124], ["N", 0.0023, 0.8256, 0.0149], ["N", 0.0075, 0.3346, 0.0134], ["Ga", 0.1676, 0.6663, 0.0535], ["Ga", 0.3333, 0.9983, 0.0552], ["Ga", 0.1663, 0.1675, 0.0553], ["Ga", 0.3336, 0.5006, 0.0547], ["Ga", 0.5008, 0.8318, 0.0535], ["Ga", 0.501, 0.334, 0.0549], ["Ga", 0.6685, 0.6681, 0.0543], ["Ga", 0.8328, 0.9994, 0.0541], ["Ga", 0.6677, 0.1668, 0.0539], ["Ga", 0.8326, 0.4987, 0.0537], ["Ga", 0.0003, 0.8316, 0.0551], ["Ga", 0.0014, 0.3339, 0.0542], ["N", 0.0, 0.5, 0.0678], ["N", 0.1667, 0.8333, 0.0678], ["N", 0.0, 0.0, 0.0678], ["N", 0.1667, 0.3333, 0.0678], ["N", 0.3333, 0.6667, 0.0678], ["N", 0.3333, 0.1667, 0.0678], ["N", 0.5, 0.5, 0.0678], ["N", 0.6667, 0.8333, 0.0678], ["N", 0.5, 0.0, 0.0678], ["N", 0.6667, 0.3333, 0.0678], ["N", 0.8333, 0.6667, 0.0678], ["N", 0.8333, 0.1667, 0.0678], ["Ga", 0.0, 0.5, 0.1087], ["Ga", 0.1667, 0.8333, 0.1087], ["Ga", 0.0, 0.0, 0.1087], ["Ga", 0.1667, 0.3333, 0.1087], ["Ga", 0.3333, 0.6667, 0.1087], ["Ga", 0.3333, 0.1667, 0.1087], ["Ga", 0.5, 0.5, 0.1087], ["Ga", 0.6667, 0.8333, 0.1087], ["Ga", 0.5, 0.0, 0.1087], ["Ga", 0.6667, 0.3333, 0.1087], ["Ga", 0.8333, 0.6667, 0.1087], ["Ga", 0.8333, 0.1667, 0.1087], ["N", 0.1667, 0.6667, 0.1221], ["N", 0.3333, 1.0, 0.1221], ["N", 0.1667, 0.1667, 0.1221], ["N", 0.3333, 0.5, 0.1221], ["N", 0.5, 0.8333, 0.1221], ["N", 0.5, 0.3333, 0.1221], ["N", 0.6667, 0.6667, 0.1221], ["N", 0.8333, 1.0, 0.1221], ["N", 0.6667, 0.1667, 0.1221], ["N", 0.8333, 0.5, 0.1221], ["N", 0.0, 0.8333, 0.1221], ["N", 1.0, 0.3333, 0.1221], ["Ga", 0.1667, 0.6667, 0.1631], ["Ga", 0.3333, 1.0, 0.1631], ["Ga", 0.1667, 0.1667, 0.1631], ["Ga", 0.3333, 0.5, 0.1631], ["Ga", 0.5, 0.8333, 0.1631], ["Ga", 0.5, 0.3333, 0.1631], ["Ga", 0.6667, 0.6667, 0.1631], ["Ga", 0.8333, 1.0, 0.1631], ["Ga", 0.6667, 0.1667, 0.1631], ["Ga", 0.8333, 0.5, 0.1631], ["Ga", 0.0, 0.8333, 0.1631], ["Ga", 1.0, 0.3333, 0.1631], ["N", 0.0, 0.5, 0.1765], ["N", 0.1667, 0.8333, 0.1765], ["N", 0.0, 0.0, 0.1765], ["N", 0.1667, 0.3333, 0.1765], ["N", 0.3333, 0.6667, 0.1765], ["N", 0.3333, 0.1667, 0.1765], ["N", 0.5, 0.5, 0.1765], ["N", 0.6667, 0.8333, 0.1765], ["N", 0.5, 0.0, 0.1765], ["N", 0.6667, 0.3333, 0.1765], ["N", 0.8333, 0.6667, 0.1765], ["N", 0.8333, 0.1667, 0.1765], ["Ga", 0.0, 0.5, 0.2175], ["Ga", 0.1667, 0.8333, 0.2175], ["Ga", 0.0, 0.0, 0.2175], ["Ga", 0.1667, 0.3333, 0.2175], ["Ga", 0.3333, 0.6667, 0.2175], ["Ga", 0.3333, 0.1667, 0.2175], ["Ga", 0.5, 0.5, 0.2175], ["Ga", 0.6667, 0.8333, 0.2175], ["Ga", 0.5, 0.0, 0.2175], ["Ga", 0.6667, 0.3333, 0.2175], ["Ga", 0.8333, 0.6667, 0.2175], ["Ga", 0.8333, 0.1667, 0.2175], ["N", 0.1667, 0.6667, 0.2309], ["N", 0.3333, 1.0, 0.2309], ["N", 0.1667, 0.1667, 0.2309], ["N", 0.3333, 0.5, 0.2309], ["N", 0.5, 0.8333, 0.2309], ["N", 0.5, 0.3333, 0.2309], ["N", 0.6667, 0.6667, 0.2309], ["N", 0.8333, 1.0, 0.2309], ["N", 0.6667, 0.1667, 0.2309], ["N", 0.8333, 0.5, 0.2309], ["N", 0.0, 0.8333, 0.2309], ["N", 1.0, 0.3333, 0.2309], ["H", 0.3333, 1.0, 0.2522], ["H", 0.1667, 0.1667, 0.2522], ["H", 0.3333, 0.5, 0.2522], ["H", 0.5, 0.8333, 0.2522], ["H", 0.6667, 0.6667, 0.2522], ["H", 0.6667, 0.1667, 0.2522], ["H", 0.8333, 0.5, 0.2522], ["H", 0.0, 0.8333, 0.2522], ["H", 1.0, 0.3333, 0.2522], ["Mg", 0.7643, 0.8761, 0.7624], ["O", 0.8036, 0.7597, 0.7907], ["O", 0.5974, 0.2807, 0.9612], ["O", 0.1312, 0.1193, 0.9245], ["Mg", 0.1316, 0.4794, 0.7223], ["Ge", 0.3549, 0.4844, 0.9427], ["Ge", 0.7862, 0.3509, 0.8942], ["O", 0.5046, 0.4963, 0.6286], ["O", 0.2845, 0.2314, 0.8258], ["Mg", 0.0906, 0.3676, 0.6554], ["O", 0.4772, 0.3974, 0.698], ["O", 0.5239, 0.2428, 0.7371], ["O", 0.8131, 0.9837, 0.6733], ["O", 0.2269, 0.7473, 0.6707], ["O", 0.1999, 0.5369, 0.8641], ["Mg", 0.4987, 0.2838, 0.8421], ["O", 0.3095, 0.4662, 0.8198], ["Ge", 0.1761, 0.5434, 0.8996], ["Mg", 0.6774, 0.0102, 0.6502], ["Ge", 0.0954, 0.1592, 0.7537], ["O", 0.1789, 0.6848, 0.9153], ["O", 0.7876, 0.0059, 0.7316], ["O", 0.3406, 0.4926, 0.7284], ["O", 0.9028, 0.521, 0.9008], ["O", 0.7207, 0.8356, 0.9574], ["O", 0.9276, 0.3072, 0.8064], ["O", 0.0527, 0.3743, 0.9143], ["O", 0.2189, 0.3582, 0.9627], ["O", 0.6397, 0.3242, 0.6251], ["Ge", 0.0596, 0.0129, 0.8952], ["O", 0.8258, 0.6468, 0.9605], ["O", 0.1712, 0.3331, 0.6227], ["O", 0.0916, 0.2664, 0.8593], ["O", 0.7743, 0.5487, 0.7443], ["Mg", 0.3244, 0.6548, 0.8134], ["O", 0.814, 0.2226, 0.6512], ["O", 0.5683, 0.6802, 0.6819], ["O", 0.323, 0.941, 0.7183], ["O", 0.7181, 0.964, 0.7927], ["O", 0.4752, 0.427, 0.8656], ["Ge", 0.9584, 0.6341, 0.7411], ["O", 0.7485, 0.1994, 0.7671], ["O", 0.0338, 0.9214, 0.6769], ["O", 0.3097, 0.1274, 0.9666], ["O", 0.7599, 0.44, 0.6793], ["Mg", 0.6924, 0.5551, 0.7823], ["O", 0.0811, 0.7588, 0.7658], ["O", 0.3317, 0.5347, 0.9086], ["O", 0.0304, 0.8635, 0.9155], ["O", 0.6189, 0.3313, 0.8862], ["Mg", 0.5231, 0.1019, 0.7097], ["O", 0.5247, 0.5557, 0.9636], ["O", 0.497, 0.1688, 0.6749], ["O", 0.8281, 0.259, 0.869], ["Ge", 0.4559, 0.1256, 0.9494], ["O", 0.3328, 0.0212, 0.9235], ["O", 0.6042, 0.7436, 0.7385], ["O", 0.7675, 0.2493, 0.9243], ["O", 0.3667, 0.699, 0.7741], ["O", 0.9933, 0.4908, 0.752], ["Ge", 0.4473, 0.6298, 0.7541], ["O", 0.3428, 0.6905, 0.6234], ["Mg", 0.9732, 0.7514, 0.7982], ["Mg", 0.682, 0.4964, 0.6463], ["O", 0.4773, 0.9841, 0.9625], ["Mg", 0.9959, 0.6658, 0.9293], ["Ge", 0.4987, 0.1685, 0.6397], ["Ge", 0.4541, 0.9818, 0.8155], ["O", 0.669, 0.6146, 0.9112], ["Ge", 0.9851, 0.0391, 0.6637], ["O", 0.6244, 0.1431, 0.8165], ["O", 0.1677, 0.1037, 0.7279], ["O", 0.0517, 0.5201, 0.6285], ["Ge", 0.4295, 0.5252, 0.6947], ["Mg", 0.8795, 0.9418, 0.8109], ["O", 0.9768, 0.0407, 0.776], ["Mg", 0.9938, 0.8134, 0.6431], ["Mg", 0.6712, 0.8625, 0.7025], ["O", 0.2827, 0.6856, 0.7233], ["O", 0.3773, 0.0643, 0.8366], ["O", 0.4235, 0.8334, 0.831], ["Mg", 0.1304, 0.9214, 0.7102], ["O", 0.0229, 0.2668, 0.7405], ["O", 0.7516, 0.2277, 0.7107], ["O", 0.4222, 0.3717, 0.9252], ["Ge", 0.1631, 0.9895, 0.944], ["Ge", 0.3447, 0.8164, 0.6983], ["O", 0.017, 0.9727, 0.9657], ["O", 0.3468, 0.6514, 0.9593], ["Mg", 0.912, 0.0308, 0.9417], ["Ge", 0.9169, 0.1627, 0.8667], ["Ge", 0.5461, 0.4399, 0.8987], ["O", 0.4081, 0.9938, 0.7809], ["O", 0.1522, 0.8104, 0.6234], ["Ge", 0.211, 0.0547, 0.8342], ["O", 0.4943, 0.5299, 0.7767], ["Ge", 0.8317, 0.1758, 0.7371], ["Ge", 0.8363, 0.3341, 0.6787], ["O", 0.9871, 0.9813, 0.6273], ["O", 0.9734, 0.4805, 0.9612], ["Mg", 0.6556, 0.4125, 0.7147], ["O", 0.5262, 0.9201, 0.6908], ["O", 0.8994, 0.1824, 0.9619], ["O", 0.9063, 0.0348, 0.8931], ["O", 0.1603, 0.8313, 0.9609], ["Ge", 0.3728, 0.3745, 0.7981], ["O", 0.519, 0.0297, 0.6263], ["O", 0.349, 0.1743, 0.6267], ["O", 0.5275, 0.3507, 0.8016], ["Mg", 0.3033, 0.3177, 0.6465], ["Ge", 0.1938, 0.6868, 0.6369], ["Mg", 0.2947, 0.4146, 0.8626], ["O", 0.8321, 0.655, 0.6274], ["Ge", 0.7722, 0.1324, 0.8033], ["Mg", 0.3626, 0.2664, 0.7295], ["O", 0.0566, 0.9218, 0.8215], ["Ge", 0.9665, 0.4736, 0.7897], ["O", 0.307, 0.4877, 0.6683], ["O", 0.6371, 0.8437, 0.6266], ["Mg", 0.4926, 0.6633, 0.643], ["Mg", 0.0966, 0.4081, 0.8323], ["Mg", 0.3192, 0.8088, 0.9417], ["O", 0.1144, 0.2083, 0.6703], ["Mg", 0.2864, 0.8173, 0.757], ["Ge", 0.9308, 0.3314, 0.9413], ["O", 0.1195, 0.5651, 0.8087], ["O", 0.8566, 0.5365, 0.7994], ["O", 0.2666, 0.2805, 0.7682], ["O", 0.0214, 0.7155, 0.7103], ["O", 0.1842, 0.0566, 0.8703], ["O", 0.8434, 0.0697, 0.8358], ["Ge", 0.6909, 0.6679, 0.9463], ["O", 0.0133, 0.4172, 0.6883], ["Mg", 0.5577, 0.2018, 0.7748]]}, "structure_after_r2scan": {"lattice_angstrom": [[9.567, 5.524, 0.0], [-9.567, 5.524, 0.0], [0.0, 0.0, 47.768]], "sites_fractional": [["Ga", 0.0009, 0.5024, 0.5888], ["Ga", 0.1645, 0.8342, 0.5859], ["Ga", 0.9972, 0.0034, 0.5895], ["Ga", 0.1651, 0.3348, 0.5866], ["Ga", 0.3344, 0.669, 0.5849], ["Ga", 0.3298, 0.1693, 0.5866], ["Ga", 0.5012, 0.5014, 0.5898], ["Ga", 0.6624, 0.8355, 0.5894], ["Ga", 0.4976, 0.9987, 0.5879], ["Ga", 0.6638, 0.3355, 0.5863], ["Ga", 0.83, 0.6667, 0.5888], ["Ga", 0.8339, 0.1705, 0.5812], ["N", 0.1647, 0.667, 0.5733], ["N", 0.3327, 0.0019, 0.5743], ["N", 0.1627, 0.1644, 0.5736], ["N", 0.335, 0.5013, 0.574], ["N", 0.4987, 0.8374, 0.5729], ["N", 0.4972, 0.3354, 0.5733], ["N", 0.6659, 0.6705, 0.5747], ["N", 0.8314, 0.0017, 0.5744], ["N", 0.6646, 0.1675, 0.5739], ["N", 0.834, 0.5001, 0.5746], ["N", 0.9975, 0.8358, 0.5746], ["N", 0.9983, 0.3381, 0.5732], ["Ga", 0.1662, 0.6665, 0.5328], ["Ga", 0.3334, 0.0003, 0.5333], ["Ga", 0.1659, 0.1656, 0.5332], ["Ga", 0.3348, 0.5001, 0.5333], ["Ga", 0.5005, 0.8342, 0.5328], ["Ga", 0.4991, 0.3344, 0.5331], ["Ga", 0.6662, 0.6668, 0.5341], ["Ga", 0.8331, 0.9981, 0.533], ["Ga", 0.6649, 0.1666, 0.5325], ["Ga", 0.8342, 0.5007, 0.5337], ["Ga", 0.999, 0.8335, 0.5337], ["Ga", 0.0013, 0.3358, 0.5323], ["N", 0.0, 0.5, 0.5196], ["N", 0.1667, 0.8333, 0.5196], ["N", 0.0, 0.0, 0.5196], ["N", 0.1667, 0.3333, 0.5196], ["N", 0.3333, 0.6667, 0.5196], ["N", 0.3333, 0.1667, 0.5196], ["N", 0.5, 0.5, 0.5196], ["N", 0.6667, 0.8333, 0.5196], ["N", 0.5, 0.0, 0.5196], ["N", 0.6667, 0.3333, 0.5196], ["N", 0.8333, 0.6667, 0.5196], ["N", 0.8333, 0.1667, 0.5196], ["Ga", 0.0, 0.5, 0.4786], ["Ga", 0.1667, 0.8333, 0.4786], ["Ga", 0.0, 0.0, 0.4786], ["Ga", 0.1667, 0.3333, 0.4786], ["Ga", 0.3333, 0.6667, 0.4786], ["Ga", 0.3333, 0.1667, 0.4786], ["Ga", 0.5, 0.5, 0.4786], ["Ga", 0.6667, 0.8333, 0.4786], ["Ga", 0.5, 0.0, 0.4786], ["Ga", 0.6667, 0.3333, 0.4786], ["Ga", 0.8333, 0.6667, 0.4786], ["Ga", 0.8333, 0.1667, 0.4786], ["N", 0.1667, 0.6667, 0.4652], ["N", 0.3333, 1.0, 0.4652], ["N", 0.1667, 0.1667, 0.4652], ["N", 0.3333, 0.5, 0.4652], ["N", 0.5, 0.8333, 0.4652], ["N", 0.5, 0.3333, 0.4652], ["N", 0.6667, 0.6667, 0.4652], ["N", 0.8333, 1.0, 0.4652], ["N", 0.6667, 0.1667, 0.4652], ["N", 0.8333, 0.5, 0.4652], ["N", 0.0, 0.8333, 0.4652], ["N", 1.0, 0.3333, 0.4652], ["Ga", 0.1667, 0.6667, 0.4243], ["Ga", 0.3333, 1.0, 0.4243], ["Ga", 0.1667, 0.1667, 0.4243], ["Ga", 0.3333, 0.5, 0.4243], ["Ga", 0.5, 0.8333, 0.4243], ["Ga", 0.5, 0.3333, 0.4243], ["Ga", 0.6667, 0.6667, 0.4243], ["Ga", 0.8333, 1.0, 0.4243], ["Ga", 0.6667, 0.1667, 0.4243], ["Ga", 0.8333, 0.5, 0.4243], ["Ga", 0.0, 0.8333, 0.4243], ["Ga", 1.0, 0.3333, 0.4243], ["N", 0.0, 0.5, 0.4109], ["N", 0.1667, 0.8333, 0.4109], ["N", 0.0, 0.0, 0.4109], ["N", 0.1667, 0.3333, 0.4109], ["N", 0.3333, 0.6667, 0.4109], ["N", 0.3333, 0.1667, 0.4109], ["N", 0.5, 0.5, 0.4109], ["N", 0.6667, 0.8333, 0.4109], ["N", 0.5, 0.0, 0.4109], ["N", 0.6667, 0.3333, 0.4109], ["N", 0.8333, 0.6667, 0.4109], ["N", 0.8333, 0.1667, 0.4109], ["Ga", 0.0, 0.5, 0.3699], ["Ga", 0.1667, 0.8333, 0.3699], ["Ga", 0.0, 0.0, 0.3699], ["Ga", 0.1667, 0.3333, 0.3699], ["Ga", 0.3333, 0.6667, 0.3699], ["Ga", 0.3333, 0.1667, 0.3699], ["Ga", 0.5, 0.5, 0.3699], ["Ga", 0.6667, 0.8333, 0.3699], ["Ga", 0.5, 0.0, 0.3699], ["Ga", 0.6667, 0.3333, 0.3699], ["Ga", 0.8333, 0.6667, 0.3699], ["Ga", 0.8333, 0.1667, 0.3699], ["N", 0.1667, 0.6667, 0.3565], ["N", 0.3333, 1.0, 0.3565], ["N", 0.1667, 0.1667, 0.3565], ["N", 0.3333, 0.5, 0.3565], ["N", 0.5, 0.8333, 0.3565], ["N", 0.5, 0.3333, 0.3565], ["N", 0.6667, 0.6667, 0.3565], ["N", 0.8333, 1.0, 0.3565], ["N", 0.6667, 0.1667, 0.3565], ["N", 0.8333, 0.5, 0.3565], ["N", 0.0, 0.8333, 0.3565], ["N", 1.0, 0.3333, 0.3565], ["H", 0.3333, 1.0, 0.3351], ["H", 0.1667, 0.1667, 0.3351], ["H", 0.3333, 0.5, 0.3351], ["H", 0.5, 0.8333, 0.3351], ["H", 0.6667, 0.6667, 0.3351], ["H", 0.6667, 0.1667, 0.3351], ["H", 0.8333, 0.5, 0.3351], ["H", 0.0, 0.8333, 0.3351], ["H", 1.0, 0.3333, 0.3351], ["Ga", 0.9992, 0.4973, 0.9997], ["Ga", 0.1662, 0.8319, 0.9998], ["Ga", 0.0031, 0.9949, 0.0028], ["Ga", 0.1729, 0.3363, 0.0004], ["Ga", 0.335, 0.6617, 0.9986], ["Ga", 0.3285, 0.1635, 0.0045], ["Ga", 0.5029, 0.5029, 0.0027], ["Ga", 0.6718, 0.8313, 0.9977], ["Ga", 0.5005, 0.9957, 0.0004], ["Ga", 0.6581, 0.325, 0.9975], ["Ga", 0.8362, 0.6634, 0.9993], ["Ga", 0.8425, 0.1688, 0.0003], ["N", 0.1677, 0.6649, 0.0123], ["N", 0.3341, 0.9959, 0.0148], ["N", 0.1639, 0.1671, 0.0151], ["N", 0.3372, 0.5014, 0.0149], ["N", 0.505, 0.8307, 0.012], ["N", 0.4991, 0.3332, 0.0138], ["N", 0.6731, 0.669, 0.0135], ["N", 0.8338, 0.9977, 0.0128], ["N", 0.6705, 0.165, 0.012], ["N", 0.8276, 0.4922, 0.0121], ["N", 0.9999, 0.8254, 0.0147], ["N", 0.0051, 0.3354, 0.0138], ["Ga", 0.167, 0.6666, 0.0536], ["Ga", 0.333, 0.9982, 0.055], ["Ga", 0.1659, 0.1675, 0.0553], ["Ga", 0.3334, 0.5005, 0.0549], ["Ga", 0.5009, 0.8325, 0.0535], ["Ga", 0.5009, 0.334, 0.0547], ["Ga", 0.6685, 0.6682, 0.0543], ["Ga", 0.8324, 0.9993, 0.0541], ["Ga", 0.6673, 0.1669, 0.0536], ["Ga", 0.8322, 0.4988, 0.0535], ["Ga", 0.0, 0.8313, 0.0549], ["Ga", 0.0011, 0.3341, 0.0544], ["N", 0.0, 0.5, 0.0678], ["N", 0.1667, 0.8333, 0.0678], ["N", 0.0, 0.0, 0.0678], ["N", 0.1667, 0.3333, 0.0678], ["N", 0.3333, 0.6667, 0.0678], ["N", 0.3333, 0.1667, 0.0678], ["N", 0.5, 0.5, 0.0678], ["N", 0.6667, 0.8333, 0.0678], ["N", 0.5, 0.0, 0.0678], ["N", 0.6667, 0.3333, 0.0678], ["N", 0.8333, 0.6667, 0.0678], ["N", 0.8333, 0.1667, 0.0678], ["Ga", 0.0, 0.5, 0.1087], ["Ga", 0.1667, 0.8333, 0.1087], ["Ga", 0.0, 0.0, 0.1087], ["Ga", 0.1667, 0.3333, 0.1087], ["Ga", 0.3333, 0.6667, 0.1087], ["Ga", 0.3333, 0.1667, 0.1087], ["Ga", 0.5, 0.5, 0.1087], ["Ga", 0.6667, 0.8333, 0.1087], ["Ga", 0.5, 0.0, 0.1087], ["Ga", 0.6667, 0.3333, 0.1087], ["Ga", 0.8333, 0.6667, 0.1087], ["Ga", 0.8333, 0.1667, 0.1087], ["N", 0.1667, 0.6667, 0.1221], ["N", 0.3333, 1.0, 0.1221], ["N", 0.1667, 0.1667, 0.1221], ["N", 0.3333, 0.5, 0.1221], ["N", 0.5, 0.8333, 0.1221], ["N", 0.5, 0.3333, 0.1221], ["N", 0.6667, 0.6667, 0.1221], ["N", 0.8333, 1.0, 0.1221], ["N", 0.6667, 0.1667, 0.1221], ["N", 0.8333, 0.5, 0.1221], ["N", 0.0, 0.8333, 0.1221], ["N", 1.0, 0.3333, 0.1221], ["Ga", 0.1667, 0.6667, 0.1631], ["Ga", 0.3333, 1.0, 0.1631], ["Ga", 0.1667, 0.1667, 0.1631], ["Ga", 0.3333, 0.5, 0.1631], ["Ga", 0.5, 0.8333, 0.1631], ["Ga", 0.5, 0.3333, 0.1631], ["Ga", 0.6667, 0.6667, 0.1631], ["Ga", 0.8333, 1.0, 0.1631], ["Ga", 0.6667, 0.1667, 0.1631], ["Ga", 0.8333, 0.5, 0.1631], ["Ga", 0.0, 0.8333, 0.1631], ["Ga", 1.0, 0.3333, 0.1631], ["N", 0.0, 0.5, 0.1765], ["N", 0.1667, 0.8333, 0.1765], ["N", 0.0, 0.0, 0.1765], ["N", 0.1667, 0.3333, 0.1765], ["N", 0.3333, 0.6667, 0.1765], ["N", 0.3333, 0.1667, 0.1765], ["N", 0.5, 0.5, 0.1765], ["N", 0.6667, 0.8333, 0.1765], ["N", 0.5, 0.0, 0.1765], ["N", 0.6667, 0.3333, 0.1765], ["N", 0.8333, 0.6667, 0.1765], ["N", 0.8333, 0.1667, 0.1765], ["Ga", 0.0, 0.5, 0.2175], ["Ga", 0.1667, 0.8333, 0.2175], ["Ga", 0.0, 0.0, 0.2175], ["Ga", 0.1667, 0.3333, 0.2175], ["Ga", 0.3333, 0.6667, 0.2175], ["Ga", 0.3333, 0.1667, 0.2175], ["Ga", 0.5, 0.5, 0.2175], ["Ga", 0.6667, 0.8333, 0.2175], ["Ga", 0.5, 0.0, 0.2175], ["Ga", 0.6667, 0.3333, 0.2175], ["Ga", 0.8333, 0.6667, 0.2175], ["Ga", 0.8333, 0.1667, 0.2175], ["N", 0.1667, 0.6667, 0.2309], ["N", 0.3333, 1.0, 0.2309], ["N", 0.1667, 0.1667, 0.2309], ["N", 0.3333, 0.5, 0.2309], ["N", 0.5, 0.8333, 0.2309], ["N", 0.5, 0.3333, 0.2309], ["N", 0.6667, 0.6667, 0.2309], ["N", 0.8333, 1.0, 0.2309], ["N", 0.6667, 0.1667, 0.2309], ["N", 0.8333, 0.5, 0.2309], ["N", 0.0, 0.8333, 0.2309], ["N", 1.0, 0.3333, 0.2309], ["H", 0.3333, 1.0, 0.2522], ["H", 0.1667, 0.1667, 0.2522], ["H", 0.3333, 0.5, 0.2522], ["H", 0.5, 0.8333, 0.2522], ["H", 0.6667, 0.6667, 0.2522], ["H", 0.6667, 0.1667, 0.2522], ["H", 0.8333, 0.5, 0.2522], ["H", 0.0, 0.8333, 0.2522], ["H", 1.0, 0.3333, 0.2522], ["Mg", 0.7257, 0.8705, 0.7638], ["O", 0.7638, 0.7526, 0.7919], ["O", 0.5923, 0.2818, 0.9605], ["O", 0.1183, 0.1196, 0.9256], ["Mg", 0.1043, 0.4948, 0.7237], ["Ge", 0.3477, 0.4873, 0.9437], ["Ge", 0.7749, 0.3571, 0.8975], ["O", 0.5127, 0.5104, 0.6281], ["O", 0.2525, 0.2224, 0.8241], ["Mg", 0.0563, 0.3473, 0.6562], ["O", 0.443, 0.3936, 0.7042], ["O", 0.4924, 0.2255, 0.7368], ["O", 0.7748, 0.9651, 0.6738], ["O", 0.2068, 0.7029, 0.6732], ["O", 0.1938, 0.5279, 0.8642], ["Mg", 0.4625, 0.2648, 0.8387], ["O", 0.311, 0.4679, 0.8183], ["Ge", 0.1896, 0.5512, 0.8999], ["Mg", 0.66, 0.0121, 0.6499], ["Ge", 0.0579, 0.1509, 0.755], ["O", 0.1786, 0.6886, 0.9143], ["O", 0.7616, 0.001, 0.7322], ["O", 0.2958, 0.5052, 0.7271], ["O", 0.8925, 0.5292, 0.9004], ["O", 0.7128, 0.832, 0.9572], ["O", 0.8804, 0.299, 0.8102], ["O", 0.0628, 0.3828, 0.9143], ["O", 0.205, 0.364, 0.9629], ["O", 0.6332, 0.3261, 0.6243], ["Ge", 0.044, 0.0156, 0.8962], ["O", 0.8165, 0.6438, 0.9599], ["O", 0.1352, 0.306, 0.6226], ["O", 0.0511, 0.2556, 0.8569], ["O", 0.7419, 0.5412, 0.7453], ["Mg", 0.2816, 0.6287, 0.8185], ["O", 0.8024, 0.2238, 0.6528], ["O", 0.5254, 0.6726, 0.6836], ["O", 0.2836, 0.9597, 0.7086], ["O", 0.6792, 0.9575, 0.7944], ["O", 0.4432, 0.3965, 0.8662], ["Ge", 0.9254, 0.6285, 0.7442], ["O", 0.7137, 0.1901, 0.7681], ["O", 0.9879, 0.8938, 0.6773], ["O", 0.3026, 0.1275, 0.9668], ["O", 0.7404, 0.4408, 0.6807], ["Mg", 0.6578, 0.5476, 0.7822], ["O", 0.0423, 0.7522, 0.7696], ["O", 0.3483, 0.5613, 0.9109], ["O", 0.0245, 0.8657, 0.9148], ["O", 0.6013, 0.3223, 0.893], ["Mg", 0.4947, 0.0988, 0.7075], ["O", 0.5172, 0.5544, 0.9642], ["O", 0.491, 0.191, 0.6741], ["O", 0.8297, 0.2809, 0.8701], ["Ge", 0.4483, 0.1282, 0.9488], ["O", 0.3245, 0.0265, 0.9229], ["O", 0.5606, 0.7499, 0.7407], ["O", 0.7778, 0.254, 0.9253], ["O", 0.3142, 0.6665, 0.7779], ["O", 0.9647, 0.4883, 0.7556], ["Ge", 0.4065, 0.6223, 0.7548], ["O", 0.3353, 0.6842, 0.6237], ["Mg", 0.9298, 0.7422, 0.8014], ["Mg", 0.6776, 0.4978, 0.6459], ["O", 0.4709, 0.9866, 0.9618], ["Mg", 0.9964, 0.6711, 0.9283], ["Ge", 0.4898, 0.1744, 0.6393], ["Ge", 0.4147, 0.9664, 0.8167], ["O", 0.6479, 0.6053, 0.9108], ["Ge", 0.9443, 0.014, 0.6639], ["O", 0.5815, 0.1324, 0.8176], ["O", 0.1203, 0.0854, 0.729], ["O", 0.0416, 0.5136, 0.6276], ["Ge", 0.3897, 0.5121, 0.6953], ["Mg", 0.8366, 0.9333, 0.813], ["O", 0.9432, 0.0398, 0.7791], ["Mg", 0.9875, 0.8075, 0.6427], ["Mg", 0.6305, 0.8563, 0.7042], ["O", 0.2493, 0.7097, 0.7281], ["O", 0.3337, 0.0475, 0.8366], ["O", 0.382, 0.818, 0.8324], ["Mg", 0.0862, 0.909, 0.7111], ["O", 0.9904, 0.2625, 0.7425], ["O", 0.727, 0.224, 0.7115], ["O", 0.4002, 0.3661, 0.9267], ["Ge", 0.1556, 0.9909, 0.9438], ["Ge", 0.3097, 0.821, 0.6996], ["O", 0.0075, 0.9669, 0.9658], ["O", 0.3409, 0.6549, 0.9606], ["Mg", 0.8965, 0.0224, 0.9427], ["Ge", 0.8832, 0.1481, 0.8677], ["Ge", 0.5193, 0.4271, 0.8993], ["O", 0.3708, 0.9773, 0.7818], ["O", 0.1533, 0.8085, 0.625], ["Ge", 0.1725, 0.0474, 0.8342], ["O", 0.4646, 0.5159, 0.7718], ["Ge", 0.802, 0.1698, 0.7383], ["Ge", 0.8158, 0.3336, 0.6806], ["O", 0.9688, 0.9691, 0.6272], ["O", 0.9766, 0.4826, 0.9612], ["Mg", 0.6224, 0.4049, 0.7156], ["O", 0.4932, 0.9203, 0.6929], ["O", 0.9009, 0.1828, 0.9624], ["O", 0.8866, 0.0317, 0.8953], ["O", 0.1548, 0.8314, 0.9604], ["Ge", 0.3488, 0.3692, 0.7949], ["O", 0.5085, 0.0328, 0.6266], ["O", 0.3372, 0.1739, 0.6259], ["O", 0.4964, 0.3382, 0.7993], ["Mg", 0.2552, 0.2799, 0.6483], ["Ge", 0.1848, 0.6754, 0.6378], ["Mg", 0.2559, 0.372, 0.8544], ["O", 0.8318, 0.6489, 0.6264], ["Ge", 0.7318, 0.1262, 0.8042], ["Mg", 0.3238, 0.2351, 0.7299], ["O", 0.0114, 0.9118, 0.8251], ["Ge", 0.9303, 0.4661, 0.7929], ["O", 0.2748, 0.4529, 0.6674], ["O", 0.6287, 0.8487, 0.6256], ["Mg", 0.4908, 0.6666, 0.6431], ["Mg", 0.012, 0.409, 0.8446], ["Mg", 0.315, 0.8086, 0.9418], ["O", 0.0739, 0.1823, 0.6707], ["Mg", 0.2418, 0.7913, 0.7641], ["Ge", 0.9434, 0.3351, 0.9417], ["O", 0.0744, 0.553, 0.8149], ["O", 0.8184, 0.5289, 0.8014], ["O", 0.2359, 0.2693, 0.7667], ["O", 0.993, 0.7048, 0.7132], ["O", 0.1629, 0.0775, 0.8701], ["O", 0.7878, 0.0484, 0.8396], ["Ge", 0.6802, 0.6627, 0.9456], ["O", 0.9927, 0.4147, 0.6895], ["Mg", 0.5224, 0.1864, 0.7744]]}, "definitions": "The barrier for holes is the channel's valence edge less the insulator's, and that for electrons is the insulator's conduction edge less the channel's. By our own rule, the glass's valence edge passes over one filled level for every 20 anions, which in oxides usually puts it 0.2 to 0.7 eV under the highest, and with nitrogen can put it further. Its conduction edge passes over up to as many empty levels that are spread over fewer than ten atoms.", "run_times": ["r²SCAN and HSE06 on the channel's crystal (4 atoms): 11 s on 16 vCPUs (Intel Xeon).", "melt, quench and vibrations of the glass with PET-MAD, 6 runs (120 atoms): 2,277 to 2,876 s each on 4 vCPUs (AMD EPYC).", "r²SCAN relaxation of the glass in the DFT code, 6 runs (120 atoms): 166 to 656 s each on 16 vCPUs (AMD EPYC, Intel Xeon).", "levels of the glass in the DFT code, once with HSE06 and twice with dielectric-dependent PBE0, 6 runs (120 atoms): 335 to 704 s each on 16 vCPUs (AMD EPYC).", "melt and quench of the insulator on the channel with PET-MAD, 10 runs (302 atoms): 1,591 to 2,232 s each on 16 vCPUs (AMD EPYC).", "r²SCAN relaxation of the stack in the DFT code, 10 runs (392 atoms): 380 to 859 s each on 16 vCPUs (AMD EPYC, Intel Xeon)."]}